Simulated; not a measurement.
{"material": "AgTa₀.₇₅Sb₀.₂₅O₃/KTaO₃ on YInO₃(001)", "family": "junctions of perovskite oxides", "design": {"substrate": "YInO3", "face": "001", "first": "AgTa0.75Sb0.25O3", "second": "KTaO3"}, "junction": "AgTa₀.₇₅Sb₀.₂₅O₃/KTaO₃ on YInO₃(001)", "structure": "perovskite", "substrate": "YInO₃", "face": "(001)", "method": {"program": "dft", "version": "0.2.0 for most permittivities and relaxations of superlattices", "settings": "PAW at 520 eV. Each layer is relaxed in r²SCAN as a strained bulk crystal. Its band edges are those of a dielectric-dependent hybrid, which is PBE0 with its share of exact exchange set once to the inverse of the layer's electronic permittivity in r²SCAN. r²SCAN adds the shifts from a finer k-mesh and from spin–orbit coupling. The potentials at the atoms of an r²SCAN superlattice line up the two layers, whose middles are held while the interfaces relax, and the barriers are the mean of its two interfaces'."}, "check_against_measurements": {"summary": "The barrier for holes was compared with five measured junctions (Schafranek et al., 2011; Treske et al., 2015; Baniecki et al., 2017; Kim et al., 2019; Hoffmann et al., 2026), which are too few for a verdict. Two of the five are photoemission values that their authors think 0.3 and 0.4 eV too small, and two more junctions were left out since laboratories disagree. Its mean error was 0.58 eV in a value, more than the measured values' mean size of 0.34 eV, and 0.43 eV in a change between two junctions, which beats predicting no change (0.73 eV) only through one of the five. Two barriers calculated as 1.1 eV were measured as 0.16 and 0.30 eV, and one calculated as −0.54 eV as 0.15 eV. HSE06, which hadn't been chosen beforehand, did better on the same five, with 0.37 eV in a value and 0.16 eV in a change. The barrier for electrons did worse than predicting no change, with a mean error of 1.2 eV on six junctions, whose values were derived from valence offsets and gaps, or from tunnelling fits that their authors call underestimates (Kim et al., 2017 and 2019; Cho et al., 2021). Alloys and the gaps are unchecked.", "properties": {"barrier for holes": {"bar": "missed, with too few cases, an error in a change of 0.43 eV, against a bar of 0.35 and 0.73 for predicting no change, and an error in a value of 0.58 eV, against a bar of 0.17", "least_change_taken_as_resolved": "0.75 eV"}}, "failed": {"barrier for electrons": "an error in a change of 0.83 eV, against a bar of 0.13 and 0.27 for predicting no change"}}, "warnings": "An alloy is one small ordered cell, the interfaces are undoped, and the atoms don't vibrate. Whether a layer could be grown, or would relax its strain, separate or take another structure, is untested. Each bulk layer keeps a centre of inversion, so a ferroelectric is calculated unpolarised. The superlattice's free planes can polarise. In five junctions with a titanate, barring their moves in the plane changed the r²SCAN line-up by up to 0.05 eV. Relaxed in the DFT code's r²SCAN, eleven alloys' lattice constants lay from 0.1% below to 0.8% above the interpolated ones, so an alloy's strains can be out by that much. Two B cations in equal amounts are in rock-salt order, whose gap may be far from a random alloy's. The layers share an AO plane at one interface and a BO₂ plane at the other, and the barriers are the mean of the two. Those planes leave no charge even where the cations' valences differ, so any electron gas is left out.", "definitions": "The barrier for electrons is the second layer's conduction edge less the first's, and that for holes is the first's valence edge less the second's. Of the four methods, the last is the result, and the only one that the check against measurements speaks of. The substrate only sets the lattice in the plane. Strain is positive under tension, against a lattice that in an alloy is interpolated linearly between calculated ones.", "barriers_from_the_first_layer_into_the_second_eV": {"r²SCAN": {"electrons": -0.082, "holes": 0.501}, "HSE06": {"electrons": -0.126, "holes": 0.365}, "dielectric-dependent hybrid": {"electrons": 0.004, "holes": 0.529}, "that hybrid with spin–orbit coupling": {"electrons": -0.127, "holes": 0.616}}, "calculated_alignment": "staggered (type II)", "layers": [{"material": "AgTa₀.₇₅Sb₀.₂₅O₃", "is_an_ordered_model_of_an_alloy": true, "strains_along_the_cell_vectors_in_the_plane_percent": [2.34, 2.34], "principal_strains_in_the_plane_percent": [2.34, 2.34], "strain_along_the_growth_percent": -1.37, "mean_bonds_A": {"Ta–O": 2.006, "Sb–O": 2.006}, "mean_B_O_B_angles_degrees": {"in the plane": 165.4, "across the plane": 157.8}, "electronic_permittivity_r2scan": 5.57, "share_of_exact_exchange": 0.18, "orbitals_of_the_edges_r2scan": {"valence": {"O 2p": 0.452, "Ag 4d": 0.546}, "conduction": {"O 2s": 0.243, "O 2p": 0.081, "Ta 6s": 0.08, "Ta 5d": 0.094, "Sb 5s": 0.146, "Ag 5s": 0.346}}, "gap_eV": {"r²SCAN": 2.164, "HSE06": 3.294, "dielectric-dependent hybrid": 3.335, "that hybrid with spin–orbit coupling": 3.237}, "structure_before_relaxing_A": {"symbols": ["O", "O", "O", "O", "O", "O", "O", "O", "O", "O", "O", "O", "Ta", "Ta", "Ta", "Sb", "Ag", "Ag", "Ag", "Ag"], "cell": [[5.676, 0.0, 0.0], [0.0, 5.676, 0.0], [0.0, 0.0, 7.734722]], "positions": [[1.2771, 1.5609, -0.193374], [4.1151, 1.2771, 0.193374], [1.5609, 4.3989, -0.193374], [4.3989, 4.1151, 0.193374], [0.283792, 0.0, 1.93368], [2.554208, 2.838, 1.93368], [1.2771, 1.5609, 4.060735], [4.1151, 1.2771, 3.673987], [1.5609, 4.3989, 4.060735], [4.3989, 4.1151, 3.673987], [-0.283792, 0.0, 5.801041], [3.121792, 2.838, 5.801041], [0.0, 0.0, 0.0], [2.838, 2.838, 0.0], [0.0, 0.0, 3.867361], [2.838, 2.838, 3.867361], [2.838, 0.0, 1.93368], [0.0, 2.838, 1.93368], [2.838, 0.0, 5.801041], [0.0, 2.838, 5.801041]]}, "structure_after_relaxing_A": {"symbols": ["O", "O", "O", "O", "O", "O", "O", "O", "O", "O", "O", "O", "Ta", "Ta", "Ta", "Sb", "Ag", "Ag", "Ag", "Ag"], "cell": [[5.676, 0.0, 0.0], [-0.0, 5.676, 0.0], [-0.005609, -0.00774, 7.735379]], "positions": [[1.420534, 1.406606, 7.495822], [4.261637, 1.425961, 0.239188], [1.408754, 4.242299, 7.496191], [4.249857, 4.261655, 0.239557], [0.363306, -0.001208, 1.93525], [2.441514, 2.836417, 1.940581], [1.405165, 1.425813, 4.142013], [4.243239, 1.40438, 3.593662], [1.427152, 4.263881, 4.141718], [4.265226, 4.242447, 3.593366], [5.307085, -0.006532, 5.800129], [3.228877, 2.831843, 5.794798], [0.0, 0.0, 0.0], [2.838, 2.838, 0.0], [-0.002805, -0.00387, 3.86769], [2.835195, 2.83413, 3.86769], [2.85347, -0.002018, 1.924808], [-0.030008, 2.834829, 1.935729], [2.816921, -0.005722, 5.810571], [0.024399, 2.833432, 5.79965]]}}, {"material": "KTaO₃", "is_an_ordered_model_of_an_alloy": false, "strains_along_the_cell_vectors_in_the_plane_percent": [0.58, 0.58], "principal_strains_in_the_plane_percent": [0.58, 0.58], "strain_along_the_growth_percent": -0.2, "mean_bonds_A": {"Ta–O": 2.001}, "mean_B_O_B_angles_degrees": {"in the plane": 180.0, "across the plane": 180.0}, "electronic_permittivity_r2scan": 4.93, "share_of_exact_exchange": 0.203, "orbitals_of_the_edges_r2scan": {"valence": {"O 2p": 1.0}, "conduction": {"Ta 5d": 1.0}}, "gap_eV": {"r²SCAN": 2.584, "HSE06": 3.534, "dielectric-dependent hybrid": 3.868, "that hybrid with spin–orbit coupling": 3.726}, "structure_before_relaxing_A": {"symbols": ["O", "O", "O", "O", "O", "O", "O", "O", "O", "O", "O", "O", "Ta", "Ta", "Ta", "Ta", "K", "K", "K", "K"], "cell": [[5.676, 0.0, 0.0], [0.0, 5.676, 0.0], [0.0, 0.0, 7.95213]], "positions": [[1.2771, 1.5609, -0.198813], [4.1151, 1.2771, 0.198813], [1.5609, 4.3989, -0.198813], [4.3989, 4.1151, 0.198813], [0.283786, 0.0, 1.988033], [2.554214, 2.838, 1.988033], [1.2771, 1.5609, 4.174879], [4.1151, 1.2771, 3.777252], [1.5609, 4.3989, 4.174879], [4.3989, 4.1151, 3.777252], [-0.283786, 0.0, 5.964098], [3.121786, 2.838, 5.964098], [0.0, 0.0, 0.0], [2.838, 2.838, 0.0], [0.0, 0.0, 3.976065], [2.838, 2.838, 3.976065], [2.838, 0.0, 1.988033], [0.0, 2.838, 1.988033], [2.838, 0.0, 5.964098], [0.0, 2.838, 5.964098]]}, "structure_after_relaxing_A": {"symbols": ["O", "O", "O", "O", "O", "O", "O", "O", "O", "O", "O", "O", "Ta", "Ta", "Ta", "Ta", "K", "K", "K", "K"], "cell": [[5.676, 0.0, 0.0], [0.0, 5.676, 0.0], [0.0, 0.0, 7.963746]], "positions": [[1.41904, 1.418996, 7.963738], [4.25704, 1.419004, 8e-06], [1.41896, 4.256996, 7.963738], [4.25696, 4.257004, 8e-06], [3.4e-05, -9.6e-05, 1.990937], [2.837966, 2.837904, 1.990937], [1.41904, 1.418996, 3.981881], [4.25704, 1.419004, 3.981865], [1.41896, 4.256996, 3.981881], [4.25696, 4.257004, 3.981865], [5.675966, 9.6e-05, 5.97281], [2.838034, 2.838096, 5.97281], [0.0, 0.0, 0.0], [2.838, 2.838, 0.0], [0.0, 0.0, 3.981873], [2.838, 2.838, 3.981873], [2.838017, -2.1e-05, 1.990937], [-1.7e-05, 2.837979, 1.990937], [2.837983, 2.1e-05, 5.97281], [1.7e-05, 2.838021, 5.97281]]}}], "superlattice": {"thicknesses_A": {"AgTa₀.₇₅Sb₀.₂₅O₃": 21.3, "KTaO₃": 25.9}, "atoms_held": [1, 3, 6, 8, 11, 14, 17, 20, 23, 26, 29, 31, 34, 36, 39, 42, 45, 48, 51, 53, 56, 59, 63, 66, 70, 73, 76, 79, 82, 85, 89, 92, 95, 98, 102, 105, 108, 111, 115, 118], "structure_before_relaxing_A": {"symbols": ["O", "O", "O", "O", "O", "O", "O", "O", "O", "O", "O", "O", "O", "O", "O", "O", "O", "O", "O", "O", "O", "O", "O", "O", "O", "O", "O", "O", "O", "O", "O", "O", "O", "Ta", "Ta", "Ta", "Ta", "Ta", "Ta", "Ta", "Ta", "Sb", "Sb", "Sb", "Ag", "Ag", "Ag", "Ag", "Ag", "Ag", "Ag", "Ag", "Ag", "Ag", "Ag", "O", "O", "O", "O", "O", "O", "O", "O", "O", "O", "O", "O", "O", "O", "O", "O", "O", "O", "O", "O", "O", "O", "O", "O", "O", "O", "O", "O", "O", "O", "O", "O", "O", "O", "O", "O", "O", "O", "O", "Ta", "Ta", "Ta", "Ta", "Ta", "Ta", "Ta", "Ta", "Ta", "Ta", "Ta", "Ta", "Ta", "K", "K", "K", "K", "K", "K", "K", "K", "K", "K", "K", "K", "K"], "cell": [[5.676, 0.0, 0.0], [-0.0, 5.676, 0.0], [-0.015425, -0.021285, 47.154467]], "positions": [[1.410718, 1.393061, 46.91491], [1.420534, 1.406606, 7.495822], [1.414925, 1.398866, 15.231201], [4.256028, 1.418221, 7.974567], [4.250419, 1.410481, 15.709946], [1.398938, 4.228754, 46.915279], [1.408754, 4.242299, 7.496191], [1.403145, 4.234559, 15.23157], [4.244248, 4.253915, 7.974936], [4.238639, 4.246175, 15.710315], [0.363306, 5.674792, 1.93525], [0.357697, 5.667052, 9.670629], [0.352088, 5.659312, 17.406008], [2.441514, 2.836417, 1.940581], [2.435905, 2.828677, 9.67596], [2.430296, 2.820937, 17.411339], [1.405165, 1.425813, 4.142013], [1.399556, 1.418073, 11.877392], [1.393947, 1.410333, 19.612771], [4.243239, 1.40438, 3.593662], [4.23763, 1.39664, 11.329041], [4.232021, 1.3889, 19.06442], [1.427152, 4.263881, 4.141718], [1.421543, 4.256141, 11.877097], [1.415934, 4.248401, 19.612476], [4.265226, 4.242447, 3.593366], [4.259617, 4.234707, 11.328745], [4.254008, 4.226967, 19.064124], [5.307085, 5.669468, 5.800129], [5.301476, 5.661728, 13.535508], [3.228877, 2.831843, 5.794798], [3.223268, 2.824103, 13.530177], [3.217659, 2.816363, 21.265556], [0.0, -0.0, -0.0], [5.670391, 5.66826, 7.735379], [5.664782, 5.66052, 15.470758], [2.832391, 2.83026, 7.735379], [2.826782, 2.82252, 15.470758], [5.673195, 5.67213, 3.86769], [5.667586, 5.66439, 11.603069], [5.661977, 5.65665, 19.338448], [2.835195, 2.83413, 3.86769], [2.829586, 2.82639, 11.603069], [2.823977, 2.81865, 19.338448], [2.85347, 5.673982, 1.924808], [2.847861, 5.666242, 9.660187], [2.842252, 5.658502, 17.395566], [5.645992, 2.834829, 1.935729], [5.640383, 2.827089, 9.671108], [5.634774, 2.819349, 17.406487], [2.816921, 5.670278, 5.810571], [2.811312, 5.662538, 13.54595], [0.024399, 2.833432, 5.79965], [0.01879, 2.825692, 13.535029], [0.013181, 2.817952, 21.270408], [1.403615, 1.397711, 23.263221], [1.403615, 1.397711, 31.226967], [1.403615, 1.397711, 39.190713], [4.241615, 1.397719, 23.263237], [4.241615, 1.397719, 31.226983], [4.241615, 1.397719, 39.190729], [4.25704, 1.419004, 8e-06], [1.403535, 4.235711, 23.263221], [1.403535, 4.235711, 31.226967], [1.403535, 4.235711, 39.190713], [4.241535, 4.235719, 23.263237], [4.241535, 4.235719, 31.226983], [4.241535, 4.235719, 39.190729], [4.25696, 4.257004, 8e-06], [5.660609, 5.654619, 25.254166], [5.660609, 5.654619, 33.217912], [5.660609, 5.654619, 41.181658], [2.822541, 2.816619, 25.254166], [2.822541, 2.816619, 33.217912], [2.822541, 2.816619, 41.181658], [1.403615, 1.397711, 27.24511], [1.403615, 1.397711, 35.208856], [1.403615, 1.397711, 43.172602], [4.241615, 1.397719, 27.245094], [4.241615, 1.397719, 35.20884], [4.241615, 1.397719, 43.172586], [1.403535, 4.235711, 27.24511], [1.403535, 4.235711, 35.208856], [1.403535, 4.235711, 43.172602], [4.241535, 4.235719, 27.245094], [4.241535, 4.235719, 35.20884], [4.241535, 4.235719, 43.172586], [5.660541, 5.654811, 21.272293], [5.660541, 5.654811, 29.236039], [5.660541, 5.654811, 37.199785], [5.660541, 5.654811, 45.163531], [2.822609, 2.816811, 29.236039], [2.822609, 2.816811, 37.199785], [2.822609, 2.816811, 45.163531], [5.660575, 5.654715, 23.263229], [5.660575, 5.654715, 31.226975], [5.660575, 5.654715, 39.190721], [2.822575, 2.816715, 23.263229], [2.822575, 2.816715, 31.226975], [2.822575, 2.816715, 39.190721], [2.838, 2.838, -0.0], [5.660575, 5.654715, 27.245102], [5.660575, 5.654715, 35.208848], [5.660575, 5.654715, 43.172594], [2.822575, 2.816715, 27.245102], [2.822575, 2.816715, 35.208848], [2.822575, 2.816715, 43.172594], [2.822592, 5.654694, 25.254166], [2.822592, 5.654694, 33.217912], [2.822592, 5.654694, 41.181658], [5.660558, 2.816694, 25.254166], [5.660558, 2.816694, 33.217912], [5.660558, 2.816694, 41.181658], [2.822558, 5.654736, 21.272293], [2.822558, 5.654736, 29.236039], [2.822558, 5.654736, 37.199785], [2.822558, 5.654736, 45.163531], [5.660592, 2.816736, 29.236039], [5.660592, 2.816736, 37.199785], [5.660592, 2.816736, 45.163531]]}, "structure_after_relaxing_A": {"symbols": ["O", "O", "O", "O", "O", "O", "O", "O", "O", "O", "O", "O", "O", "O", "O", "O", "O", "O", "O", "O", "O", "O", "O", "O", "O", "O", "O", "O", "O", "O", "O", "O", "O", "Ta", "Ta", "Ta", "Ta", "Ta", "Ta", "Ta", "Ta", "Sb", "Sb", "Sb", "Ag", "Ag", "Ag", "Ag", "Ag", "Ag", "Ag", "Ag", "Ag", "Ag", "Ag", "O", "O", "O", "O", "O", "O", "O", "O", "O", "O", "O", "O", "O", "O", "O", "O", "O", "O", "O", "O", "O", "O", "O", "O", "O", "O", "O", "O", "O", "O", "O", "O", "O", "O", "O", "O", "O", "O", "O", "Ta", "Ta", "Ta", "Ta", "Ta", "Ta", "Ta", "Ta", "Ta", "Ta", "Ta", "Ta", "Ta", "K", "K", "K", "K", "K", "K", "K", "K", "K", "K", "K", "K", "K"], "cell": [[5.676, 0.0, 0.0], [0.0, 5.676, 0.0], [-0.015425, -0.021285, 47.154467]], "positions": [[1.407153, 1.40681, 47.021359], [1.420534, 1.406606, 7.495822], [1.410929, 1.400296, 15.242792], [4.256028, 1.418221, 7.974567], [4.245979, 1.403664, 15.704416], [1.405635, 4.246494, 47.01926], [1.408754, 4.242299, 7.496191], [1.407972, 4.237914, 15.239853], [4.244248, 4.253915, 7.974936], [4.245327, 4.238118, 15.702929], [0.273359, 5.690352, 1.928728], [0.357697, 5.667052, 9.670629], [0.304986, 5.654947, 17.405487], [2.532429, 2.858794, 1.945383], [2.435905, 2.828677, 9.67596], [2.477136, 2.823819, 17.407825], [1.348212, 1.490952, 4.111133], [1.399556, 1.418073, 11.877392], [1.361979, 1.415505, 19.524895], [4.18155, 1.339843, 3.617], [4.23763, 1.39664, 11.329041], [4.205196, 1.38937, 19.166924], [1.500898, 4.333627, 4.112294], [1.421543, 4.256141, 11.877097], [1.349846, 4.210484, 19.532967], [4.344947, 4.174413, 3.620391], [4.259617, 4.234707, 11.328745], [4.194191, 4.262354, 19.168772], [5.317596, 5.664838, 5.802244], [5.301476, 5.661728, 13.535508], [3.219214, 2.823764, 5.798276], [3.223268, 2.824103, 13.530177], [3.01886, 2.817247, 21.29635], [0.022353, 0.009294, -0.016818], [5.670391, 5.66826, 7.735379], [5.661512, 5.656493, 15.469115], [2.832391, 2.83026, 7.735379], [2.827541, 2.819056, 15.470028], [5.675334, 5.673688, 3.868935], [5.667586, 5.66439, 11.603069], [5.674314, 5.656924, 19.3428], [2.847233, 2.836422, 3.871531], [2.829586, 2.82639, 11.603069], [2.797785, 2.819817, 19.343878], [2.861463, 5.675093, 1.904991], [2.847861, 5.666242, 9.660187], [2.842179, 5.662325, 17.39568], [5.649668, 2.830227, 1.913887], [5.640383, 2.827089, 9.671108], [5.622102, 2.823626, 17.426234], [2.81955, 5.680831, 5.810484], [2.811312, 5.662538, 13.54595], [0.02906, 2.846711, 5.798278], [0.01879, 2.825692, 13.535029], [-0.017345, 2.818454, 21.323135], [1.398256, 1.405783, 23.228054], [1.403615, 1.397711, 31.226967], [1.404003, 1.400335, 39.184896], [4.232942, 1.390181, 23.340582], [4.241615, 1.397719, 31.226983], [4.241644, 1.400357, 39.191811], [4.260454, 1.432509, 0.07831], [1.398604, 4.229227, 23.226769], [1.403535, 4.235711, 31.226967], [1.4039, 4.238075, 39.184842], [4.233348, 4.244606, 23.338548], [4.241535, 4.235719, 31.226983], [4.241721, 4.238082, 39.191748], [4.258446, 4.268525, 0.076688], [5.696611, 5.654773, 25.269329], [5.660609, 5.654619, 33.217912], [5.673215, 5.659756, 41.175994], [2.789548, 2.817758, 25.253723], [2.822541, 2.816619, 33.217912], [2.810796, 2.821971, 41.178394], [1.404545, 1.399376, 27.261377], [1.403615, 1.397711, 35.208856], [1.404963, 1.406137, 43.18589], [4.24071, 1.398677, 27.239204], [4.241615, 1.397719, 35.20884], [4.241923, 1.406128, 43.143993], [1.404468, 4.234932, 27.261663], [1.403535, 4.235711, 35.208856], [1.405362, 4.242815, 43.186214], [4.240763, 4.235664, 27.239498], [4.241535, 4.235719, 35.20884], [4.241657, 4.242626, 43.144315], [5.534491, 5.659223, 21.31384], [5.656216, 5.655264, 29.240065], [5.660541, 5.654811, 37.199785], [5.598833, 5.664272, 45.147238], [2.828386, 2.817061, 29.237421], [2.822609, 2.816811, 37.199785], [2.887221, 2.825275, 45.161314], [5.631224, 5.658475, 23.275416], [5.660575, 5.654715, 31.226975], [5.661612, 5.65707, 39.188349], [2.814452, 2.82009, 23.27453], [2.822575, 2.816715, 31.226975], [2.821938, 2.819086, 39.188097], [2.814246, 2.847934, -0.012456], [5.662173, 5.654908, 27.248749], [5.660575, 5.654715, 35.208848], [5.658359, 5.662665, 43.165736], [2.820089, 2.816942, 27.251487], [2.822575, 2.816715, 35.208848], [2.827005, 2.824608, 43.165037], [2.814428, 5.655782, 25.26757], [2.822592, 5.654694, 33.217912], [2.822102, 5.659695, 41.176816], [5.660531, 2.817885, 25.258716], [5.660558, 2.816694, 33.217912], [5.662222, 2.82172, 41.176855], [2.823067, 5.656566, 21.312483], [2.823551, 5.654983, 29.23932], [2.822558, 5.654736, 37.199785], [2.832663, 5.664555, 45.149842], [5.659744, 2.816945, 29.238899], [5.660592, 2.816736, 37.199785], [5.651905, 2.826314, 45.150767]]}}, "run_times": ["r²SCAN relaxation of a strained layer in the DFT code, 4 runs (20 atoms): 18 to 122 s each on 16 vCPUs (AMD EPYC, Intel Xeon).", "r²SCAN bands and permittivity of a strained layer in the DFT code, 2 runs (20 atoms): 96 to 103 s each on 16 vCPUs (AMD EPYC).", "r²SCAN, HSE06, dielectric-dependent hybrid and spin–orbit levels of a strained layer in the DFT code, 2 runs (20 atoms): 95 to 390 s each on 16 vCPUs (AMD EPYC, Intel Xeon).", "r²SCAN relaxation of the superlattice (120 atoms): 328 s on 16 vCPUs (Intel Xeon)."]}